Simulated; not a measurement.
{"formula": "V8C3N2", "space_group": "C2/m", "property": "Bader charges", "method": {"name": "r²SCAN, with Bader's analysis of the density", "program": "our DFT code", "known_error": "In our tests on over 100 crystals, our DFT code's and VASP's mean charges of an element differed by 0.01 e in the median, and by about 0.3 e at most, in perchlorates, where our DFT code's match a calculation with all the electrons."}, "notes": ["Sites are numbered by element in the order of the structure's list, and are given only where an element's atoms differ by 0.05 e or more.", "A Bader charge is not an oxidation state: in a salt it's usually smaller, and in an alloy it also counts how the atoms share the space.", "Our own script averages the atoms' charges, and gives any maximum of the density on a bond between two like atoms of a non-metal or metalloid to those atoms.", "Electrons between the atoms, as in an electride, count as an atom's unless the density has a maximum there."], "values": {"mean_charges_e": {"V": 1.11, "C": -1.8, "N": -1.72}, "charges_of_unlike_sites_e": {"V1": 1.14, "V2": 0.95, "V3": 1.17, "C1": -1.91, "C2": -1.75}, "mean_basin_volumes_Å3": {"V": 10.3, "C": 10.4, "N": 9.6}}, "structure": {"cell": {"a": 9.946, "b": 5.733, "c": 4.96, "beta": 110.19}, "sites": [["V", "4i", 0.1244, 0, 0.751], ["V", "4i", 0.374, 0, 0.2607], ["V", "8j", 0.1246, 0.2448, 0.2582], ["C", "2a", 0, 0, 0], ["C", "4h", 0, 0.251, 0.5], ["N", "4i", 0.2509, 0, 0.5007]], "relaxed_in": "r²SCAN", "starting_structure": "a calculated one from the Alexandria database"}, "ground_state": {"method": "r²SCAN", "program": "our DFT code", "energy_above_hull_meV_per_atom": 85, "magnetic_order": "none"}, "run_times": {"this_property": ["Our DFT code, r²SCAN single point with Bader charges (13 atoms, 675 k-points): 15 s on 16 vCPUs (AMD EPYC)."]}}